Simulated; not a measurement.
{"formula": "Hf4AuGaC2", "space_group": "P-6m2", "property": "orbital make-up of the electronic states", "method": {"name": "r²SCAN, with Löwdin's projections of the states", "program": "our DFT code", "known_error": "In our tests on 61 crystals, our DFT code and VASP agreed within 0.05 eV on a centre and 1 point on a share nine times in ten, but another choice of orbitals often changes a share by 10 to 60% of itself, and typically moves a centre by 0.1 eV, or by 0.3 for an early metal's d and 0.7 for a metal's p."}, "notes": ["Our DFT code projects the states on free atoms' orbitals, made orthogonal by Löwdin's method, and our own script averages over energy, so counts and shares are approximate.", "A shell's centre is the mean energy of the middle 80% of its filled states, over all its element's atoms, and its marks are the means around their 10% and 90% points. Its count includes its share of the bonds, so a formally empty shell has one too.", "Energies are from the Fermi level, and states are counted down to −12 eV, or −17 for Hf 5d, Ga 4s, Ga 4p and C 2p. A shell may have gaps between its marks, so its centre is a mean and needn't be a level. Weight in a distant band can pull a mark far out, and the centre too.", "Densities of states are of both spins, and are converged to about 5%, except beside narrow peaks and in dips. Those at the Fermi level are averaged over about 0.1 eV, so beside a steep edge they take in its tail.", "The rest of the states lies in shells that aren't named, such as most elements' outer s, or in no orbital, as between the atoms. Most metals' empty p shells aren't projected on, so their neighbours' counts and shares take in part of that weight.", "These states are calculated without spin–orbit coupling, which would split Au 5d and Hf 5d."], "values": {"filled_shells": {"Hf 5d": {"electrons_per_atom": 2.9, "centre_eV": -2.9, "lower_mark_eV": null, "upper_mark_eV": -0.5}, "Au 5d": {"electrons_per_atom": 9.5, "centre_eV": -4.89, "lower_mark_eV": -5.8, "upper_mark_eV": -3.4}, "Ga 4s": {"electrons_per_atom": 1.2, "centre_eV": -5.91, "lower_mark_eV": -8.2, "upper_mark_eV": -2.8}, "Ga 4p": {"electrons_per_atom": 2.2, "centre_eV": -2.2, "lower_mark_eV": -6.5, "upper_mark_eV": -0.7}, "C 2p": {"electrons_per_atom": 3.3, "centre_eV": -3.5, "lower_mark_eV": -5.3, "upper_mark_eV": -2.3}}, "states_at_the_fermi_level_per_eV_per_atom": 0.57, "mean_states_per_eV_per_atom_in_ranges_from_the_fermi_level": {"−1.5 to 0 eV": 0.53, "−0.3 to 0 eV": 0.49, "0 to 0.3 eV": 0.46, "0 to 1.5 eV": 0.33}, "shares_at_the_fermi_level_percent": {"Hf 5d": 68, "Ga 4p": 6, "C 2p": 6, "Au 5d": 3, "the rest": 18}, "states_at_the_fermi_level_per_eV_per_atom_of_its_element": {"Hf 5d": 0.78, "Au 5d": 0.13, "Ga 4s": 0.023, "Ga 4p": 0.26, "C 2p": 0.13}}, "structure": {"cell": {"a": 3.279, "c": 13.985}, "sites": [["Hf", "2g", 0, 0, 0.3408], ["Hf", "2h", "1/3", "2/3", 0.1598], ["Au", "1a", 0, 0, 0], ["Ga", "1d", "1/3", "2/3", 0.5], ["C", "2i", "2/3", "1/3", 0.2519]], "relaxed_in": "r²SCAN", "starting_structure": "a calculated one from the Open Quantum Materials Database"}, "ground_state": {"method": "r²SCAN", "program": "our DFT code", "energy_above_hull_meV_per_atom": 51, "magnetic_order": "none"}, "notes_on_the_results": {"notes": ["Part of Hf 5d lies far down, among the s bands, which pull its lower mark down to −8.0 eV, so that isn't given as a value.", "Within 1.5 eV of the Fermi level the density of states, per eV and atom and averaged over about 0.1 eV, is highest (1.02) at −1.45 eV. It stays above half of that from −1.68 to −1.27 eV, which reaches beyond those 1.5 eV. Within 1.5 eV of the Fermi level it is lowest (0.17) at +1.15 eV."]}, "run_times": {"this_property": ["Our DFT code, r²SCAN single point with density of states (8 atoms, 432 k-points, 2,645-point k-mesh for the density of states): 82 s on 4 vCPUs (AMD EPYC)."]}}